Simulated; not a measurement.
{"material": "amorphous Al₂Mg₂O₅ on monolayer MoTe₂", "family": "amorphous insulators on monolayer channels", "design": {"channel": "MoTe2", "host": "Al", "guest": "Mg", "share": 0.5, "nitrogen": 0}, "what": "band alignment of amorphous Al₂Mg₂O₅ and monolayer MoTe₂, as the mean of 16 stacks", "method": "A stack is periodic, with one perfect trigonal prismatic sheet of 12 formula units between the two faces of a film of the insulator. The film was melted and quenched alone by the learned potential PET-MAD, with every mass set to 25 u, and four hydrogens on each face, which extra anions balance (two H₂O in an oxide). Restraints kept it within 21 Å, the anions apart, and each hydrogen on an anion near its face. That potential, with D3's dispersion, laid the sheet on the film and set the stack's height. Then r²SCAN+rVV10 relaxed its atoms for up to about eight steps at Γ, and r²SCAN at one other k-point lined up the sheet and the film's middle by the potentials at their atoms. The insulator's edges are medians over 6 cells of the glass alone, which PET-MAD quenched and r²SCAN relaxed. They are from PBE0 with 1/ε∞ of exact exchange, in one snapshot of PET-MAD's zero-point and 300 K vibrations. The sheet is cut from the 2H crystal, as r²SCAN+rVV10 relaxes that. Its edges are the free sheet's in HSE06, each moved as spin–orbit coupling moves r²SCAN's. The code is our DFT code, but for the crystal, the spin–orbit shifts and the glass's ε∞, which are VASP's. The optical permittivity is from r²SCAN in VASP.", "check_against_measurements": {"summary": "This method failed its check, against 20 barriers for holes by photoemission on MoS₂ and WS₂ of one or more layers. A change of insulator was 1.31 eV off (root mean square), where 0.5 was allowed and predicting no change gives 1.28. The values were 1.0 eV off, and the worst, one each of TiO₂ and ZnO, 2.5 eV. Three changes of channel on silica were 0.95 eV off, against 0.57. Six conduction edges by internal photoemission were from 0.4 eV too low to 1.4 eV too high. These figures are from before hydrogen was tethered to the anions in the melt. The channel's gap, which the barrier for electrons subtracts, is unchecked, as are the density, the permittivity and the bonds.", "properties": {}}, "caveats": ["The barriers rest on the dipoles of the film's faces, which the potential and the assumed amount of hydrogen set, and the standard errors leave that out. The potential feels no long-range field, and nothing keeps a film unpolarised. So a stack's barriers are for the film's middle, between faces whose own can differ by 2 eV. An insulator that is grown on a sheet may meet it quite differently, and its screening of the sheet's gap isn't included.", "A stack has a gap if r²SCAN gives it over 0.3 eV at its one k-point. The others are averaged in, and the mean is unsound if they are the majority.", "By our own rule, a cell is partly crystallised if its cations' strongest Bragg peak is over half a perfect crystal's. Glassy ones have 0.15 to 0.4 of it, and some lie between.", "The hybrid's gaps of these glasses can miss those of real films by about 2 eV either way. Silica's is 9.9 eV against a measured 8.9 (Afanas'ev and Stesmans, 2000).", "The quick quench leaves defects in some films, such as molecules of water, or silicon with under four anions."], "percent_of_stacks_with_a_gap": 100.0, "channel_gap_ev": 1.373, "values": {"electron_barrier_ev": 2.152, "hole_barrier_ev": 3.067, "insulator_gap_ev": 6.593, "density_g_cm3": 2.834, "optical_permittivity": 2.681}, "standard_errors_of_sampling": {"electron_barrier_ev": 0.081, "hole_barrier_ev": 0.093, "insulator_gap_ev": 0.078, "density_g_cm3": 0.048, "optical_permittivity": 0.031}, "standard_deviation_between_stacks_ev": 0.283, "with_the_glass_edges_from": {"r2scan": {"electron_barrier_ev": 1.409, "hole_barrier_ev": 1.183}, "hse06": {"electron_barrier_ev": 1.61, "hole_barrier_ev": 2.034}, "dielectric_dependent_pbe0_at_rest": {"electron_barrier_ev": 2.304, "hole_barrier_ev": 3.3}}, "partly_crystallised_but_counted_with_the_rest": {"stacks": "0 of 16", "cells_of_the_glass": "0 of 6"}, "estimate_for_four_sheets": {"how": "No such stack was calculated. Four free sheets' edges are placed by the potentials at their outermost sheet's atoms, in the monolayer's line-up. They are from a 6×6 k-mesh, which can widen the gap by about 0.1 eV.", "electron_barrier_ev": 2.172, "hole_barrier_ev": 3.06, "channel_gap_ev": 1.36}, "definitions": "The barrier for holes is the channel's valence edge less the insulator's, and that for electrons is the insulator's conduction edge less the channel's. By our own rule, the glass's valence edge passes over one filled level for every 20 anions, which in oxides usually puts it 0.2 to 0.7 eV under the highest, and with nitrogen can put it further. Its conduction edge passes over up to as many empty levels that are spread over fewer than ten atoms.", "run_times": ["r²SCAN and HSE06 on the channel in our DFT code, 2 runs (3 to 12 atoms): 17 to 235 s each on 16 vCPUs (AMD EPYC, Intel Xeon).", "melt, quench and vibrations of the glass with PET-MAD, 6 runs (126 atoms): 1,269 to 2,663 s each on 4 vCPUs (AMD EPYC, Intel Xeon).", "r²SCAN relaxation of the glass in our DFT code, 6 runs (126 atoms): 90 to 244 s each on 16 vCPUs (AMD EPYC, Intel Xeon).", "levels of the glass in our DFT code, once with HSE06 and twice with dielectric-dependent PBE0, 6 runs (126 atoms): 185 to 324 s each on 16 vCPUs (AMD EPYC).", "melt and quench of the film with PET-MAD, 16 runs (183 atoms): 3,259 to 4,164 s each on 4 vCPUs (AMD EPYC).", "relaxation of the sheet on the film with PET-MAD and D3, 16 runs (219 atoms): 639 to 955 s each on 4 vCPUs (AMD EPYC).", "r²SCAN+rVV10 relaxation of the stack in our DFT code, 16 runs (219 atoms): 109 to 239 s each on 16 vCPUs (AMD EPYC, Intel Xeon)."]}